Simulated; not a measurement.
{"formula": "La4Cu6MnS10", "space_group": "P-1", "property": "the gap and the moments in a hybrid functional", "method": {"name": "a hybrid functional, starting from the crystal as relaxed in r²SCAN", "program": "dft", "settings": {"hybrid": "r2SCANh"}, "run_in": "r²SCANh", "as_run": ["The DFT code calculated the crystal as relaxed in r²SCAN, with no atom moved and in its magnetic order, in r²SCANh, which has 10% exact exchange at every range, with the rest of exchange and correlation from r²SCAN."], "in_general": "Bands and any moments are made self-consistent in the hybrid from the ground state's magnetic order, with atoms held and without spin–orbit coupling. The less a crystal screens, the more exact exchange it needs. In our tests against 125 nonmagnetic solids' measured gaps, HSE06 was mostly nearer where PBE0 gave under 5 eV, which averaged 0.5 too wide. PBE0 was nearer above. Beyond 6.5 eV both fell short. The DFT code gives the levels and the moments, and our own scripts find the band edges among them."}, "notes": ["The DFT code calculated the crystal as relaxed in r²SCAN, with no atom moved and in its magnetic order, in r²SCANh, which has 10% exact exchange at every range, with the rest of exchange and correlation from r²SCAN."], "structure": {"cell": {"a": 6.604, "b": 7.301, "c": 8.822, "alpha": 83.56, "beta": 74.3, "gamma": 89.86}, "sites": [["La", "2i", 0.2234, 0.426, 0.6722], ["La", "2i", 0.4421, 0.0899, 0.2523], ["Cu", "2i", 0.057, 0.8391, 0.5492], ["Cu", "2i", 0.1671, 0.4041, 0.0734], ["Cu", "2i", 0.2764, 0.7039, 0.1543], ["Mn", "1a", 0, 0, 0], ["S", "2i", 0.0293, 0.9142, 0.283], ["S", "2i", 0.1802, 0.4069, 0.3315], ["S", "2i", 0.1804, 0.6924, 0.9187], ["S", "2i", 0.372, 0.2056, 0.9258], ["S", "2i", 0.41, 0.7707, 0.4997]], "relaxed_in": "r²SCAN", "starting_structure": "a measured one from the Crystallography Open Database"}, "values": {"band_gap_by_r²SCANh_in_eV": 2.42}, "notes_on_the_results": {"notes": ["Band gap (r²SCANh): 2.42 eV, direct. That is in the zone of the magnetic cell, which is twice as large as the crystal's primitive cell and folds its bands. r²SCAN's own gap is 1.73 eV, and direct.", "Moments in r²SCANh: Mn 4.41 (4.34 before) μB, with a net moment of 0.00 μB per formula unit."]}, "run_times": {"this_calculation": ["r²SCANh single point with band energies (42 atoms, 8 k-points, bands at 5 k-points, spin-polarised): 1.7 min on 32 vCPUs (AMD EPYC)."]}}